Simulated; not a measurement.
{"material": "Ni(111) on SiO₂(111) (α-cristobalite structure)", "family": "metal films on oxides and halides", "design": {"metal": "Ni(111)", "substrate": "cristobalite-SiO2(111)"}, "interface": "Ni(111) on SiO₂(111) (α-cristobalite structure)", "metal_structure": "fcc", "model": "A clean film on a clean face, at 0 K. It is strained to a common cell with at least six of its atoms to a layer, and never to a smaller one or a multiple of that, even where the two lattices match, so it usually meets the face at many different sites. The work of adhesion is the work to part them, or twice the metal's surface energy if that is less. The contact angle follows from it by the Young–Dupré equation.", "method": "r²SCAN+rVV10 with PAW, in the DFT code. The learned potential PET-MAD searched for the face's reconstruction and the film's placing, and DFT relaxed the lowest that it found, with the ceramic's lower half held and the film's outer layers rigid. There is no dipole correction. The film was laid on two reconstructions. The first is from a search of the face's smallest cell, and the second is the lowest that fits this cell from further searches, of larger cells too. The work is counted from the more stable interface, which is the second, to the lower of the two bare slabs and of the two free films. The structures, the distances and the work before the sides relax are that interface's. Each material's crystal, the ceramic's surface energy and the metal's were calculated once beforehand, and aren't among this design's timed runs. The crystals are from the DFT code, and a surface energy whose method isn't given above is from the DFT code.", "check_against_measurements": {"summary": "The work of adhesion was compared with published wetting, mostly read at second hand (Harding 1970, Ogino 1973, Li 1992, Gladkikh 2015, and others). Nearly all is of liquid drops, whose works were divided by 0.78, the median ratio of the liquids' measured tensions to the calculated surface energies. On 46 pairs, changes were 0.73 J/m² off, against 0.84 for predicting none, but changes of substrate alone were no better than predicting none, and Fe, Co and Ni on silica came out about 1 J/m² too low. So the least change is supported only for a change of metal. A single contact angle, fitted to all pairs, does better, at 0.60. Pairs that reacted in the laboratory were left out, though some are allowed here, such as Ti on MgO. The angle was not scored, and the height and the barrier are unchecked. Three pairs that were found later, on Y₂O₃ and BaTiO₃, were missed by 0.4 to 0.6 J/m², and leave those figures nearly as they are. Only 16 of the listed crystals were compared, so the rest are unchecked, as are films of Sb, Bi and compounds.", "properties": {"work of adhesion": {"bar": "missed, with an error in a change of 0.73 J/m² where at most 0.45 was allowed, and 73% of signs right where 80% were needed", "least_change_taken_as_resolved": "0.8 J/m²"}}, "failed": {"a work of adhesion's change between two substrates": "an error in a change of 0.68 J/m², against a bar of 0.45 and 0.60 for predicting no change"}}, "warnings": ["The pair was screened for reactions by a potential with no spin, which can miss this metal's."], "caution": "Some of these results are doubtful; see the notes after them.", "work_of_adhesion_J_per_m2": 0.29, "work_to_part_J_per_m2": 0.29, "work_to_part_before_sides_relax_J_per_m2": 0.31, "work_to_part_by_PET_MAD_J_per_m2": 0.11, "given_back_as_sides_relax_J_per_m2": {"film": 0.01, "ceramic": 0.01}, "contact_angle_degrees": 152, "metal_surface_energy_J_per_m2": 2.47, "ceramic_surface_energy_mean_of_both_faces_J_per_m2": null, "first_layer_above_highest_ceramic_atom_angstrom": 2.48, "first_layer_to_nearest_ceramic_atom": {"Ni–Si": {"least_angstrom": 3.41, "mean_angstrom": 3.89, "film_atoms": 21, "film_atoms_near_the_least": 9, "near_means_within_angstrom": 0.35}, "Ni–O": {"least_angstrom": 2.38, "mean_angstrom": 3.22, "film_atoms": 21, "film_atoms_near_the_least": 3, "near_means_within_angstrom": 0.35}}, "in_the_top_angstrom_of_a_cell_of_the_bare_face": "6 O and 4 Si, over the 2 cells that the film spans, for the reconstruction under the film", "area_angstrom2": 105.0, "film_principal_strains": [0.0211, -0.0586], "angle_as_laid_between_film_shortest_in_plane_bond_and_face_shortest_repeat_degrees": 8.3, "k_mesh": [3, 2, 1], "electron_barrier_with_HSE06_edges_eV": 2.71, "ceramic_HSE06_gap_on_its_mesh_eV": 7.63, "barrier_range_over_the_middle_atoms_eV": 0.49, "barrier_definition": "The bulk's HSE06 conduction edge, lined up on the electrostatic potential at the slab's middle atoms, less the slab's r²SCAN+rVV10 Fermi level. The range is the span of those atoms' line-ups. That span is between single sites of a thin, relaxed slab, and isn't the mean's error. In 173 test designs the innermost atoms alone moved the mean by at most about 0.25 eV.", "crystals": ["SiO₂ is indexed in P41212, with a = 4.897 Å, c = 6.746 Å, as DFT relaxed it. It started from the Crystallography Open Database's entry 9009686, which PET-MAD relaxed first."], "structure_relaxed_by_PET_MAD": {"cell_angstrom": [[3.463, 7.583, 0.0], [-10.388, 7.583, 0.0], [0.0, 0.0, 31.135]], "elements": ["Si", "Si", "O", "O", "O", "O", "O", "O", "Si", "Si", "O", "O", "O", "O", "O", "O", "Si", "Si", "O", "O", "Si", "Si", "O", "O", "Si", "Si", "O", "O", "O", "O", "O", "O", "Si", "Si", "O", "O", "O", "O", "O", "O", "Si", "Si", "O", "O", "Si", "Si", "O", "O", "Si", "Si", "O", "O", "O", "O", "O", "O", "Si", "Si", "O", "O", "O", "O", "O", "O", "Si", "Si", "O", "O", "Si", "Si", "O", "O", "Si", "Si", "O", "O", "O", "O", "O", "O", "Si", "Si", "O", "O", "O", "O", "O", "O", "Si", "Si", "O", "O", "Si", "Si", "O", "O", "Ni", "Ni", "Ni", "Ni", "Ni", "Ni", "Ni", "Ni", "Ni", "Ni", "Ni", "Ni", "Ni", "Ni", "Ni", "Ni", "Ni", "Ni", "Ni", "Ni", "Ni", "Ni", "Ni", "Ni", "Ni", "Ni", "Ni", "Ni", "Ni", "Ni", "Ni", "Ni", "Ni", "Ni", "Ni", "Ni", "Ni", "Ni", "Ni", "Ni", "Ni", "Ni", "Ni", "Ni", "Ni", "Ni", "Ni", "Ni", "Ni", "Ni", "Ni", "Ni", "Ni", "Ni", "Ni", "Ni", "Ni", "Ni", "Ni", "Ni", "Ni", "Ni", "Ni", "Ni", "Ni", "Ni", "Ni", "Ni", "Ni", "Ni", "Ni", "Ni", "Ni", "Ni", "Ni", "Ni", "Ni", "Ni", "Ni", "Ni", "Ni", "Ni", "Ni", "Ni"], "positions_angstrom": [[-5.518, 10.136, 6.587], [-2.056, 2.553, 6.587], [-5.874, 11.367, 5.529], [-2.411, 3.784, 5.529], [-0.776, 6.009, 5.5], [-7.701, 6.009, 5.5], [-4.474, 8.885, 6.311], [-1.011, 1.303, 6.311], [-5.589, 12.96, 5.773], [-2.127, 5.378, 5.773], [-6.952, 9.458, 6.882], [-0.026, 9.458, 6.882], [-1.386, 3.483, 7.754], [-4.848, 11.066, 7.754], [-6.877, 13.843, 6.253], [-3.414, 6.26, 6.253], [3.191, 7.64, 7.12], [-3.734, 7.64, 7.12], [1.288, 3.142, 7.768], [-2.175, 10.724, 7.768], [-8.193, 9.394, 7.914], [-1.268, 9.394, 7.914], [-9.209, 8.147, 7.672], [-2.284, 8.147, 7.672], [0.019, 3.789, 8.517], [-3.444, 11.372, 8.517], [0.3, 5.366, 8.651], [-6.625, 5.366, 8.651], [2.214, 7.22, 8.347], [-4.711, 7.22, 8.347], [-7.479, 9.394, 9.36], [-0.554, 9.394, 9.36], [1.39, 6.3, 9.413], [-5.535, 6.3, 9.413], [-0.203, 3.077, 9.958], [-3.666, 10.66, 9.958], [2.387, 5.367, 10.265], [-4.538, 5.367, 10.265], [0.516, 7.231, 10.412], [-6.409, 7.231, 10.412], [-6.932, 8.723, 10.718], [-0.007, 8.723, 10.718], [-5.673, 12.137, 10.861], [-2.21, 4.555, 10.861], [-1.303, 3.244, 11.119], [-4.766, 10.826, 11.119], [-5.673, 9.515, 11.377], [-2.21, 1.932, 11.377], [-6.925, 12.921, 11.508], [-3.463, 5.339, 11.508], [-2.978, 6.813, 11.928], [-6.44, 14.395, 11.925], [-8.067, 8.69, 11.828], [-1.135, 8.68, 11.834], [-0.6, 3.45, 12.59], [-4.048, 11.021, 12.583], [-8.964, 7.789, 12.781], [-2.03, 7.778, 12.786], [-7.758, 12.287, 12.748], [-4.271, 4.704, 12.768], [-1.149, 6.902, 13.854], [-8.074, 6.922, 13.845], [0.539, 1.266, 13.578], [-2.895, 8.842, 13.595], [-0.106, 2.686, 13.917], [-3.563, 10.257, 13.912], [2.096, 6.178, 15.019], [-4.812, 6.153, 15.056], [-8.103, 12.259, 14.32], [-4.633, 4.661, 14.337], [1.008, 3.7, 14.599], [-2.453, 11.274, 14.602], [-1.135, 7.052, 15.468], [-8.068, 7.064, 15.46], [-7.016, 8.288, 15.826], [-0.094, 8.29, 15.825], [-1.333, 2.212, 14.918], [-4.795, 9.763, 14.888], [-6.718, 11.735, 14.997], [-3.262, 4.132, 15.043], [-5.659, 9.176, 16.138], [-2.201, 1.595, 16.15], [-1.136, 5.477, 16.098], [-4.604, 13.076, 16.085], [-4.834, 8.022, 16.981], [2.087, 8.024, 16.981], [-5.791, 10.583, 17.034], [-2.334, 2.991, 17.088], [-5.928, 12.098, 16.374], [-2.453, 4.503, 16.403], [-9.526, 7.59, 15.931], [-2.59, 7.564, 15.96], [-3.98, 6.82, 16.315], [2.941, 6.83, 16.282], [-3.517, 5.498, 17.238], [-6.996, 13.095, 17.177], [-11.422, 22.65, 19.64], [-12.908, 20.826, 19.65], [-10.421, 20.476, 19.478], [-7.936, 20.097, 19.647], [-14.368, 19.014, 19.66], [-11.918, 18.658, 19.648], [-9.41, 18.273, 19.528], [-6.944, 17.921, 19.651], [-14.884, 25.154, 19.664], [-13.379, 16.854, 19.655], [-10.922, 16.491, 19.652], [-8.422, 16.095, 19.608], [-5.956, 15.754, 19.65], [-13.895, 22.992, 19.649], [-12.386, 14.694, 19.652], [-9.939, 14.32, 19.655], [-7.44, 13.933, 19.648], [-15.35, 21.175, 19.652], [-8.952, 12.153, 19.669], [-16.847, 19.366, 19.686], [-15.868, 17.22, 19.66], [-12.558, 23.337, 21.638], [-14.039, 21.535, 21.644], [-11.55, 21.164, 21.597], [-9.114, 20.816, 21.603], [-15.525, 19.731, 21.647], [-13.046, 19.371, 21.646], [-10.56, 19.005, 21.574], [-8.123, 18.648, 21.613], [-5.644, 18.284, 21.65], [-14.538, 17.565, 21.642], [-12.059, 17.207, 21.646], [-9.584, 16.838, 21.608], [-7.127, 16.478, 21.63], [-15.036, 23.699, 21.645], [-13.552, 15.401, 21.637], [-11.079, 15.037, 21.648], [-8.601, 14.669, 21.628], [-16.519, 21.894, 21.638], [-10.096, 12.87, 21.65], [-7.618, 12.504, 21.651], [-17.014, 17.922, 21.649], [-13.709, 24.084, 23.634], [-15.193, 22.279, 23.634], [-12.72, 21.918, 23.634], [-10.246, 21.557, 23.634], [-16.677, 20.474, 23.634], [-14.204, 20.113, 23.634], [-11.73, 19.752, 23.634], [-9.257, 19.39, 23.634], [-6.784, 19.029, 23.634], [-15.688, 18.307, 23.634], [-13.214, 17.946, 23.634], [-10.741, 17.585, 23.634], [-8.268, 17.224, 23.634], [-5.794, 16.863, 23.634], [-14.698, 16.141, 23.634], [-12.225, 15.78, 23.634], [-9.752, 15.419, 23.634], [-7.278, 15.058, 23.634], [-11.236, 13.613, 23.634], [-8.762, 13.252, 23.634], [-7.773, 11.086, 23.634], [-11.401, 22.399, 25.635], [-12.885, 20.594, 25.635], [-10.411, 20.233, 25.635], [-7.938, 19.872, 25.635], [-14.369, 18.789, 25.635], [-11.895, 18.428, 25.635], [-9.422, 18.066, 25.635], [-6.949, 17.705, 25.635], [-14.863, 24.927, 25.635], [-13.379, 16.622, 25.635], [-10.906, 16.261, 25.635], [-8.433, 15.9, 25.635], [-5.959, 15.539, 25.635], [-13.874, 22.76, 25.635], [-12.39, 14.456, 25.635], [-9.917, 14.095, 25.635], [-7.443, 13.734, 25.635], [-15.358, 20.955, 25.635], [-8.927, 11.928, 25.635], [-16.842, 19.15, 25.635], [-15.853, 16.983, 25.635]]}, "structure_relaxed_by_DFT": {"cell_angstrom": [[3.463, 7.583, 0.0], [-10.388, 7.583, 0.0], [0.0, 0.0, 31.135]], "elements": ["Si", "Si", "O", "O", "O", "O", "O", "O", "Si", "Si", "O", "O", "O", "O", "O", "O", "Si", "Si", "O", "O", "Si", "Si", "O", "O", "Si", "Si", "O", "O", "O", "O", "O", "O", "Si", "Si", "O", "O", "O", "O", "O", "O", "Si", "Si", "O", "O", "Si", "Si", "O", "O", "Si", "Si", "O", "O", "O", "O", "O", "O", "Si", "Si", "O", "O", "O", "O", "O", "O", "Si", "Si", "O", "O", "Si", "Si", "O", "O", "Si", "Si", "O", "O", "O", "O", "O", "O", "Si", "Si", "O", "O", "O", "O", "O", "O", "Si", "Si", "O", "O", "Si", "Si", "O", "O", "Ni", "Ni", "Ni", "Ni", "Ni", "Ni", "Ni", "Ni", "Ni", "Ni", "Ni", "Ni", "Ni", "Ni", "Ni", "Ni", "Ni", "Ni", "Ni", "Ni", "Ni", "Ni", "Ni", "Ni", "Ni", "Ni", "Ni", "Ni", "Ni", "Ni", "Ni", "Ni", "Ni", "Ni", "Ni", "Ni", "Ni", "Ni", "Ni", "Ni", "Ni", "Ni", "Ni", "Ni", "Ni", "Ni", "Ni", "Ni", "Ni", "Ni", "Ni", "Ni", "Ni", "Ni", "Ni", "Ni", "Ni", "Ni", "Ni", "Ni", "Ni", "Ni", "Ni", "Ni", "Ni", "Ni", "Ni", "Ni", "Ni", "Ni", "Ni", "Ni", "Ni", "Ni", "Ni", "Ni", "Ni", "Ni", "Ni", "Ni", "Ni", "Ni", "Ni", "Ni"], "positions_angstrom": [[-5.518, 10.136, 6.587], [-2.056, 2.553, 6.587], [-5.874, 11.367, 5.529], [-2.411, 3.784, 5.529], [-0.776, 6.009, 5.5], [-7.701, 6.009, 5.5], [-4.474, 8.885, 6.311], [-1.011, 1.303, 6.311], [-5.589, 12.96, 5.773], [-2.127, 5.378, 5.773], [-6.952, 9.458, 6.882], [-0.026, 9.458, 6.882], [-1.386, 3.483, 7.754], [-4.848, 11.066, 7.754], [-6.877, 13.843, 6.253], [-3.414, 6.26, 6.253], [3.191, 7.64, 7.12], [-3.734, 7.64, 7.12], [1.288, 3.142, 7.768], [-2.175, 10.724, 7.768], [-8.193, 9.394, 7.914], [-1.268, 9.394, 7.914], [-9.209, 8.147, 7.672], [-2.284, 8.147, 7.672], [0.019, 3.789, 8.517], [-3.444, 11.372, 8.517], [0.3, 5.366, 8.651], [-6.625, 5.366, 8.651], [2.214, 7.22, 8.347], [-4.711, 7.22, 8.347], [-7.479, 9.394, 9.36], [-0.554, 9.394, 9.36], [1.39, 6.3, 9.413], [-5.535, 6.3, 9.413], [-0.203, 3.077, 9.958], [-3.666, 10.66, 9.958], [2.387, 5.367, 10.265], [-4.538, 5.367, 10.265], [0.516, 7.231, 10.412], [-6.409, 7.231, 10.412], [-6.932, 8.723, 10.718], [-0.007, 8.723, 10.718], [-5.673, 12.137, 10.861], [-2.21, 4.555, 10.861], [-1.303, 3.244, 11.119], [-4.766, 10.826, 11.119], [-5.673, 9.515, 11.377], [-2.21, 1.932, 11.377], [-6.925, 12.921, 11.508], [-3.463, 5.339, 11.508], [-2.987, 6.82, 11.9], [-6.454, 14.404, 11.901], [-8.081, 8.691, 11.805], [-1.149, 8.684, 11.811], [-0.59, 3.462, 12.572], [-4.04, 11.036, 12.566], [-8.976, 7.791, 12.77], [-2.041, 7.781, 12.775], [-7.756, 12.27, 12.728], [-4.272, 4.688, 12.746], [-1.156, 6.906, 13.823], [-8.085, 6.92, 13.815], [0.523, 1.273, 13.543], [-2.921, 8.846, 13.555], [-0.108, 2.694, 13.908], [-3.564, 10.265, 13.903], [2.093, 6.185, 14.969], [-4.821, 6.159, 15.004], [-8.102, 12.259, 14.308], [-4.63, 4.661, 14.324], [1.011, 3.698, 14.58], [-2.447, 11.268, 14.58], [-1.14, 7.057, 15.448], [-8.07, 7.067, 15.44], [-7.023, 8.304, 15.764], [-0.103, 8.307, 15.769], [-1.338, 2.218, 14.88], [-4.801, 9.776, 14.854], [-6.717, 11.738, 14.968], [-3.255, 4.138, 15.007], [-5.666, 9.186, 16.106], [-2.21, 1.607, 16.119], [-1.138, 5.483, 16.055], [-4.608, 13.078, 16.042], [-4.842, 8.026, 16.927], [2.081, 8.031, 16.928], [-5.797, 10.59, 16.993], [-2.337, 3.0, 17.04], [-5.932, 12.107, 16.352], [-2.458, 4.515, 16.38], [-9.535, 7.597, 15.882], [-2.605, 7.571, 15.9], [-3.988, 6.822, 16.273], [2.934, 6.837, 16.242], [-3.527, 5.508, 17.184], [-7.006, 13.106, 17.13], [-11.405, 22.594, 19.674], [-12.891, 20.774, 19.668], [-10.408, 20.423, 19.547], [-7.916, 20.048, 19.668], [-14.352, 18.964, 19.675], [-11.901, 18.605, 19.664], [-9.4, 18.23, 19.571], [-6.927, 17.873, 19.662], [-14.862, 25.102, 19.677], [-13.365, 16.8, 19.67], [-10.908, 16.438, 19.671], [-8.408, 16.053, 19.631], [-5.938, 15.708, 19.667], [-13.874, 22.938, 19.676], [-12.37, 14.639, 19.676], [-9.919, 14.27, 19.676], [-7.42, 13.887, 19.666], [-15.336, 21.126, 19.675], [-8.93, 12.101, 19.684], [-16.828, 19.317, 19.716], [-15.849, 17.168, 19.686], [-12.54, 23.348, 21.675], [-14.018, 21.541, 21.682], [-11.539, 21.177, 21.639], [-9.082, 20.818, 21.648], [-15.503, 19.737, 21.678], [-13.027, 19.376, 21.678], [-10.551, 19.014, 21.618], [-8.094, 18.655, 21.648], [-5.617, 18.29, 21.678], [-14.512, 17.57, 21.674], [-12.039, 17.211, 21.678], [-9.566, 16.847, 21.642], [-7.103, 16.487, 21.659], [-15.013, 23.706, 21.679], [-13.526, 15.403, 21.67], [-11.054, 15.043, 21.683], [-8.579, 14.677, 21.657], [-16.498, 21.903, 21.669], [-10.068, 12.876, 21.684], [-7.596, 12.512, 21.685], [-16.994, 17.93, 21.685], [-13.686, 24.119, 23.681], [-15.17, 22.314, 23.681], [-12.696, 21.953, 23.681], [-10.223, 21.592, 23.681], [-16.654, 20.509, 23.681], [-14.18, 20.148, 23.681], [-11.707, 19.786, 23.681], [-9.234, 19.426, 23.681], [-6.76, 19.064, 23.681], [-15.664, 18.342, 23.681], [-13.191, 17.981, 23.681], [-10.718, 17.62, 23.681], [-8.244, 17.259, 23.681], [-5.771, 16.898, 23.681], [-14.675, 16.176, 23.681], [-12.202, 15.815, 23.681], [-9.728, 15.454, 23.681], [-7.255, 15.093, 23.681], [-11.212, 13.648, 23.681], [-8.739, 13.287, 23.681], [-7.75, 11.121, 23.681], [-11.377, 22.434, 25.682], [-12.861, 20.629, 25.682], [-10.388, 20.268, 25.682], [-7.914, 19.907, 25.682], [-14.345, 18.824, 25.682], [-11.872, 18.463, 25.682], [-9.398, 18.102, 25.682], [-6.925, 17.74, 25.682], [-14.84, 24.962, 25.682], [-13.356, 16.657, 25.682], [-10.882, 16.296, 25.682], [-8.409, 15.935, 25.682], [-5.936, 15.574, 25.682], [-13.85, 22.796, 25.682], [-12.366, 14.491, 25.682], [-9.893, 14.13, 25.682], [-7.42, 13.769, 25.682], [-15.334, 20.99, 25.682], [-8.904, 11.963, 25.682], [-16.818, 19.185, 25.682], [-15.829, 17.018, 25.682]]}, "notes_on_the_results": {"warnings": ["The interface on the other reconstruction lies within 0.1 J/m² of this one, which is too near to tell which would form. It has a height of 1.87 Å. It has a barrier of 4.64 eV.", "The face's reconstructions come from short searches, so the film or the bare face may prefer yet another."], "why_null": "Values of ceramic_surface_energy_mean_of_both_faces_J_per_m2 that aren't known to be sound are left out."}, "run_times": ["search of a film's placings with PET-MAD (180 atoms): 250 s on 16 vCPUs (AMD EPYC).", "r²SCAN+rVV10 relaxation of a slab (180 atoms): 603 s on 60 vCPUs (Intel Xeon).", "r²SCAN+rVV10 relaxation of a slab, 4 runs (84 to 96 atoms): 98 to 513 s each on 16 vCPUs (AMD EPYC, Intel Xeon).", "r²SCAN+rVV10 single point of a bare slab, 2 runs (96 atoms): 82 to 94 s each on 16 vCPUs (Intel Xeon).", "r²SCAN+rVV10 single point of a bare film, with spin, in the DFT code, 2 runs (84 atoms): 186 to 630 s each on 16 vCPUs (Intel Xeon).", "r²SCAN+rVV10 single point of a joined cell, with spin, in the DFT code, 2 runs (180 atoms): 188 to 194 s each on 32 vCPUs (AMD EPYC, Intel Xeon).", "r²SCAN+rVV10 single point of a crystal (12 atoms): 40 s on 16 vCPUs (Intel Xeon).", "HSE06 single point of a crystal (12 atoms): 16 s on 16 vCPUs (Intel Xeon).", "search of a film's placings with PET-MAD (180 atoms): 120 s on 16 vCPUs (Intel Xeon).", "r²SCAN+rVV10 relaxation of a joined cell, with spin, in the DFT code (180 atoms): 2,820 s on 32 vCPUs (Intel Xeon).", "r²SCAN+rVV10 relaxation of a bare slab, 2 runs (96 atoms): 94 to 192 s each on 16 vCPUs (Intel Xeon).", "r²SCAN+rVV10 relaxation of a bare film, with spin, in the DFT code, 2 runs (84 atoms): 641 to 736 s each on 16 vCPUs (Intel Xeon)."]}